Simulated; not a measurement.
{"formula": "KPt4Ge4", "space_group": "I422", "property": "plasma frequency and Fermi velocity", "method": {"name": "r²SCAN", "program": "The DFT code and BoltzTraP2 26.3.1", "known_error": "In our tests on 28 metals, its plasma frequencies missed the measured ones by 13% in the median and were mostly too high, most of all in the magnets Fe and FeSn, at 1.7 and 2.6 times the measured."}, "notes": ["BoltzTraP2 interpolated the bands from 168 irreducible k-points. The sums over the Fermi surface are at 300 K, without spin–orbit coupling. The plasma frequency is Drude's, unscreened. All electrons are taken to have one mean free path λ, which isn't calculated. Correlations that make electrons heavier are left out."], "structure": {"cell": {"a": 8.633, "c": 4.787}, "sites": [["K", "2a", 0, 0, 0], ["Pt", "8j", 0.1739, 0.6739, 0.25], ["Ge", "8j", 0.3816, 0.8816, 0.25]], "relaxed_in": "r²SCAN", "starting_structure": "a calculated one, made by putting other elements into a structure from the Materials Project or the Crystallography Open Database and relaxing it with the learned potential PET-OMat"}, "values": {"plasma_frequency_eV": 3.22, "rms_fermi_velocity_1e5_m_per_s": 7.49, "resistivity_times_mean_free_path_1e-16_ohm_m2": 35.6, "lowest_plasma_frequency_eV": 3.08, "highest_plasma_frequency_eV": 3.5, "resistivity_times_mean_free_path_along_best_axis_1e-16_ohm_m2": 29.8, "resistivity_times_mean_free_path_along_worst_axis_1e-16_ohm_m2": 39.5}, "ground_state": {"method": "r²SCAN", "program": "dft", "energy_above_hull_meV_per_atom": 0, "magnetic_order": "none"}, "notes_on_the_results": {"notes": ["The plasma frequency is 3.08 eV in the ab plane and 3.50 along c, with a root mean square of 3.22. On their own k-mesh, these sums have 0.14 states per eV and atom at the Fermi level.", "The resistivity times λ is 39.5 × 10⁻¹⁶ Ω m² in the ab plane and 29.8 along c, with a harmonic mean of 35.6.", "The remaining notes are on the crystal's structure and ground state.", "The crystal's relaxation began in space group I4 with 9 atoms in the primitive cell, and ended within 0.03 Å of the higher symmetry of space group I422."]}, "run_times": {"this_property": ["r²SCAN single point with band energies (9 atoms, 256 k-points, bands at 75 k-points): 41 s on 4 vCPUs (Intel Xeon).", "r²SCAN single point with band energies, 2 runs (9 atoms, 256 k-points): 8 s (bands at 168 k-points) and 27 s (bands at 320 k-points) on 16 vCPUs.", "BoltzTraP2, band interpolation and Boltzmann transport, 2 runs (9 atoms, 5 bands): 6 s (75 irreducible k-points) and 6 s (168 irreducible k-points) on 4 vCPUs (AMD EPYC).", "Together these used 13 vCPU-minutes."]}}